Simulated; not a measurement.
{"formula": "SrCu2TiS4", "space_group": "I222", "property": "band gap", "method": {"name": "HSE06, without phonons or spin–orbit coupling, but for the values that name the coupling", "program": "dft", "known_error": "In our tests on nine compounds of Cu with an early transition metal, HSE06 was usually too wide, by 0.3 eV on average, and in two such oxides of Ag it was within 0.25."}, "notes": ["Coordinates of k are in the reciprocal axes of the conventional cell."], "structure": {"cell": {"a": 6.069, "b": 7.102, "c": 7.888}, "sites": [["Sr", "2a", 0, 0, 0], ["Cu", "4j", 0, 0.5, 0.1592], ["Ti", "2c", 0, 0, 0.5], ["S", "8k", 0.2113, 0.1852, 0.3281]], "relaxed_in": "r²SCAN", "starting_structure": "a calculated one from the Alexandria database"}, "values": {"band_gap_eV": 1.29, "gap_type": "direct", "valence_top_at": "zone-boundary point k = (0, 0, 1)", "conduction_bottom_at": "zone-boundary point k = (0, 0, 1)", "least_direct_gap_eV": 1.29, "band_gap_with_spin_orbit_eV": 1.29}, "ground_state": {"method": "r²SCAN", "program": "dft", "energy_above_hull_meV_per_atom": 81, "band_gap_eV": 0.52, "magnetic_order": "none"}, "notes_on_the_results": {"notes": ["Spin–orbit coupling doesn't change the gap in r²SCAN on this structure, and so is taken not to change HSE06's."]}, "run_times": {"this_property": ["HSE06 single point with band energies (8 atoms, 5×5×5 k-mesh, bands at 5 k-points): 26 s on 16 vCPUs (AMD EPYC).", "r²SCAN+SOC single point with band energies (8 atoms, 96 k-points, with a search for the band edges over many further k-points): 23 s on 16 vCPUs (AMD EPYC).", "Together these used 13 vCPU-minutes.", "Of these, the runs added for a study of the band edges with spin–orbit coupling (methods run: r²SCAN+SOC) used 6.1 vCPU-minutes.", "A calculation may also rest on runs that weren't added for it."]}}